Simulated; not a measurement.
{"formula": "Hf6NbAl5", "space_group": "Cmmm", "property": "Bader charges", "method": {"name": "r²SCAN, with Bader's analysis of the density", "program": "our DFT code", "known_error": "In our tests on over 100 crystals, our DFT code's and VASP's mean charges of an element differed by 0.01 e in the median, and by about 0.3 e at most, in perchlorates, where our DFT code's match a calculation with all the electrons."}, "notes": ["Sites are numbered by element in the order of the structure's list, and are given only where an element's atoms differ by 0.05 e or more.", "A Bader charge is not an oxidation state: in a salt it's usually smaller, and in an alloy it also counts how the atoms share the space.", "Our own script averages the atoms' charges, and gives any maximum of the density on a bond between two like atoms of a non-metal or metalloid to those atoms.", "Electrons between the atoms, as in an electride, count as an atom's unless the density has a maximum there.", "The values leave out spin–orbit coupling."], "values": {"mean_charges_e": {"Hf": 0.65, "Nb": -0.51, "Al": -0.67}, "charges_of_unlike_sites_e": {"Al1": -0.67, "Al2": -0.6, "Al3": -0.75}, "mean_basin_volumes_Å3": {"Hf": 18.0, "Nb": 21.0, "Al": 19.5}}, "structure": {"cell": {"a": 4.294, "b": 13.297, "c": 7.93}, "sites": [["Hf", "4k", 0, 0, 0.2499], ["Hf", "8n", 0, 0.3324, 0.2469], ["Nb", "2b", 0.5, 0, 0], ["Al", "2c", 0.5, 0, 0.5], ["Al", "4i", 0, 0.1611, 0], ["Al", "4j", 0, 0.1692, 0.5]], "relaxed_in": "r²SCAN", "starting_structure": "a calculated one from the Alexandria database"}, "ground_state": {"method": "r²SCAN", "program": "our DFT code", "energy_above_hull_meV_per_atom": 107, "magnetic_order": "none"}, "run_times": {"this_property": ["Our DFT code, r²SCAN single point with Bader charges (12 atoms, 384 k-points): 2.4 min on 4 vCPUs (Intel Xeon)."]}}